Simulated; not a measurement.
{"formula": "NbRhPd2", "space_group": "P4/mmm", "property": "optical response and colour of a metal", "method": {"name": "r²SCAN", "program": "dft", "known_error": "In our tests on 21 metals, its reflectance near 633 nm missed the measured one by 4 percentage points in the median, but by 19 to 28 in copper, TiN and AuAl₂, and in an earlier test by 38 in VN."}, "notes": ["The spectrum is that of independent particles, without local fields or spin–orbit coupling. The free electrons' damping isn't calculated, but taken as 0.1 eV. The transitions between bands are smeared by 0.1 eV, and their lifetimes, which would smooth peaks and dips, are left out.", "A reflectance is a flat surface's at normal incidence, and the colour is that of its mirror reflection in daylight. They and ε are means over polarisations. The film is free-standing and has that mean ε, and the sunlight is AM1.5G. The sphere is far smaller than the wavelength, and a value for a range is a mean over photon energy.", "The lowest plasmon is taken as the first energy at which ε₁ rises through zero with an ε₂ under 2, or under 5 if that zero is sharp. The strongest peak of energy loss can lie far higher. Over 8 eV ε₁ often grazes zero, so the plasmon can be many eV wide, and another zero could have counted. Its energy hasn't been tested against measurement."], "structure": {"cell": {"a": 3.843, "c": 4.061}, "sites": [["Nb", "1a", 0, 0, 0], ["Rh", "1c", 0.5, 0.5, 0], ["Pd", "2e", 0, 0.5, 0.5]], "relaxed_in": "r²SCAN", "starting_structure": "a calculated one from the Alexandria database"}, "values": {"unscreened_plasma_energy_of_free_electrons_eV": 3.37, "polarisation_of_plasmon_and_onset": "none, as they are those of the mean ε", "lowest_plasmon_eV": 9.09, "interband_onset_eV": null, "reflectance_percent": {"450 nm": 65, "550 nm": 65, "633 nm": 64, "650 nm": 64}, "permittivity_at_633_nm": {"ε1": 10, "ε2": 49}, "interband_ε2": {"0.5 eV": 15, "0.75 eV": 23, "1 eV": 29, "1.25 eV": 45, "1.5 eV": 53, "2 eV": 49, "3 eV": 30, "5 eV": 7.0}, "colour_CIELAB": {"L*": 84, "a*": 1, "b*": -1, "C*": 1}, "sunlight_absorbed_by_an_opaque_piece_percent": 37, "daylight_through_a_10_nm_film_percent": 8, "width_of_hyperbolic_range_eV": 0.0, "absorption_of_a_small_sphere_in_water_um2_per_um3": {"400 to 700 nm": 6.6, "700 to 1350 nm": 1.9}, "mean_interband_ε2_from_800_to_2500_nm": 33}, "ground_state": {"method": "r²SCAN", "program": "dft", "energy_above_hull_meV_per_atom": 44, "magnetic_order": "none"}, "notes_on_the_results": {"notes": ["The free electrons' plasma energy is 3.37 eV (3.3 across c and 3.4 along c). The mean ε₁ first rises through zero at 0.44 eV, but with an ε₂ of 25 that is too damped to count as a plasmon. The lowest zero that is sharp, or has little loss, is the plasmon at 9.09 eV.", "Up to 8 eV, the mean ε₂ of the transitions between bands has a local peak of 56 at 1.6 eV. It is already over 1 at 0.3 eV, the lowest energy that is looked at, so no onset is given. A clear window, in which it stays under 1 just above the plasmon, is looked for only where the plasmon lies under 5 eV.", "At 633 nm, depending on the polarisation, it reflects 66% across c and 61% along c, a contrast of 5 points.", "The absorption of a small sphere of it in water has no strong, clear peak between 0.5 and 5 eV, but rises to 60 μm² per μm³ by 5 eV. The sphere's plasmon needs ε₁ near −3.5 and a small ε₂.", "From 2.22 eV to 2.86 eV, ε₁ is negative for one polarisation and positive for another. But to count as hyperbolic it has to be larger in size than ε₂ in both, and no such range is 0.05 eV wide. Within that stretch it comes nearest at 2.73 eV, where ε is −7.4 + 39i across c and 6.4 + 33i along c."]}, "run_times": {"this_property": ["r²SCAN single point with independent-particle optics (4 atoms, 972 k-points, 486-point k-mesh for the optics, 74 bands, k·p interpolation between the k-points): 42 s on 4 vCPUs (AMD EPYC)."]}}